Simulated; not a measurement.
{"formula": "BaPt2Sn2", "space_group": "C2/m", "property": "Bader charges", "method": {"name": "r²SCAN, with Bader's analysis of the density", "program": "our DFT code", "known_error": "In our tests on over 100 crystals, our DFT code's and VASP's mean charges of an element differed by 0.01 e in the median, and by about 0.3 e at most, in perchlorates, where our DFT code's match a calculation with all the electrons."}, "notes": ["A Bader charge is not an oxidation state: in a salt it's usually smaller, and in an alloy it also counts how the atoms share the space.", "Our own script averages the atoms' charges, and gives any maximum of the density on a bond between two like atoms of a non-metal or metalloid to those atoms.", "Electrons between the atoms, as in an electride, count as an atom's unless the density has a maximum there.", "The values leave out spin–orbit coupling."], "caution": "The crystal's structure or ground state is in some doubt; see the notes after the results.", "structure": {"cell": {"a": 6.648, "b": 7.047, "c": 6.168, "beta": 117.67}, "sites": [["Ba", "2a", 0, 0, 0], ["Pt", "4h", 0, 0.1991, 0.5], ["Sn", "4i", 0.3881, 0, 0.6953]], "relaxed_in": "r²SCAN", "starting_structure": "a calculated one from the Alexandria database"}, "values": {"mean_charges_e": {"Ba": 1.36, "Pt": -1.05, "Sn": 0.37}, "mean_basin_volumes_Å3": {"Ba": 26.9, "Pt": 26.0, "Sn": 24.5}}, "ground_state": {"method": "r²SCAN", "program": "our DFT code", "energy_above_hull_meV_per_atom": 50, "magnetic_order": "none"}, "notes_on_the_results": {"notes": ["The remaining notes are on the crystal's structure and ground state.", "The crystal lies 50 meV per atom above another structure of this formula, one from OQMD in space group P2_1/m."]}, "run_times": {"this_property": ["Our DFT code, r²SCAN single point with Bader charges (5 atoms, 720 k-points): 39 s on 4 vCPUs (Intel Xeon)."]}}